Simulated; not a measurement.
{"formula": "Mo5Cr", "space_group": "Cmmm", "property": "electric field gradients and quadrupole couplings", "method": {"name": "r²SCAN", "program": "dft", "known_error": "In our tests on 74 crystals, none a known magnet or with a U, 83 quadrupole couplings lay typically 10% from the measured ones, but small ones can be far off, and in four salts with nearly degenerate d orbitals Fe's Mössbauer splittings were mostly 1.6 to 3 times too large."}, "notes": ["The gradients are for atoms at rest. Vzz is the tensor's principal value of largest size. A coupling is the size of eQVzz/h, for the isotope's tabulated quadrupole moment Q (Stone, IAEA, INDC(NDS)-0833, 2021). A site's number counts its element's sites in the structure's order.", "The gradients are those of the magnetic state, whose order, uneven filling of the orbitals or slight distortion can give a site a gradient or an asymmetry that the structure's symmetry forbids. Where it makes a site's atoms differ, the largest is given. An NQR line leaves out the hyperfine field of that order, which would split it.", "The remaining notes are on the crystal's structure and ground state.", "r²SCAN puts the magnetic metals Cr, Fe and Co too low in energy beside many of their compounds, so one that has been made can seem unstable, most of all where that element is among its competing phases.", "r²SCAN can give a metal moments that are too large, or that the real one lacks, and can choose the wrong order."], "caution": "Some of these results are doubtful; see the notes after them.", "structure": {"cell": {"a": 3.119, "b": 13.205, "c": 4.402}, "sites": [["Mo", "2a", 0, 0, 0], ["Mo", "4i", 0, 0.3357, 0], ["Mo", "4j", 0, 0.1655, 0.5], ["Cr", "2c", 0.5, 0, 0.5]], "relaxed_in": "r²SCAN", "starting_structure": "a calculated one from the Alexandria database"}, "values": {"sites": {"Mo1": {"Vzz_1e21_V_per_m2": -1.05, "asymmetry": 0.96, "isotope": "95Mo", "quadrupole_coupling_size_MHz": 0.558, "highest_NQR_line_MHz": 0.149}, "Mo2": {"Vzz_1e21_V_per_m2": -0.64, "asymmetry": 0.03, "isotope": "95Mo", "quadrupole_coupling_size_MHz": 0.34, "highest_NQR_line_MHz": 0.102}, "Mo3": {"Vzz_1e21_V_per_m2": null}, "Cr": {"Vzz_1e21_V_per_m2": 1.4, "asymmetry": 0.4, "Vzz_axis": "along a", "isotope": "53Cr", "quadrupole_coupling_size_MHz": 5.08, "highest_NQR_line_MHz": 2.61}}}, "ground_state": {"method": "r²SCAN", "program": "dft", "energy_above_hull_meV_per_atom": 86, "magnetic_order": "antiferromagnetic"}, "notes_on_the_results": {"notes": ["In 10²¹ V/m², Vzz comes out as +0.19 (asymmetry 0.28) at Mo3. That isn't given as a value, since it changes much with the k-points.", "By Löwdin's projections, Cr's d orbitals hold 5.08 electrons, and dxy + dx²−y² − (dxz + dyz)/2 − dz² is +0.05, with z along the axis of Vzz. These counts move charge from anions to cations, so they compare only between sites with like neighbours, and to about 0.03 electron. A positive imbalance makes Vzz more positive, but uneven p orbitals, which aren't counted, often outweigh it.", "At Mo1 and Mo2, a coarser mesh of k-points may change the gradient by up to a quarter, or by 0.04 × 10²¹ V/m² where it is small.", "Where the asymmetry is near 1, Vzz's sign and axis say little."]}, "run_times": {"this_property": ["r²SCAN single point with electric field gradients, 2 runs (12 atoms, spin-polarised): 31 s (486 k-points) and 52 s (1,056 k-points) on 16 vCPUs (AMD EPYC).", "r²SCAN single point (12 atoms, 486 k-points, spin-polarised): 40 s on 16 vCPUs (AMD EPYC).", "Together these used 33 vCPU-minutes."]}}